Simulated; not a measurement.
{"formula": "CePO4", "space_group": "P2_1/c", "property": "the elastic constants, and the bulk, shear and Young's moduli", "method": {"name": "small strains, starting from the crystal as relaxed in LDA", "program": "our DFT code", "run_in": "LDA", "as_run": ["Our DFT code strained the relaxed crystal, in LDA."], "in_general": "The cell is strained slightly along each independent direction, its atoms are relaxed, and the elastic constants are read from the stresses, in the ground state's own method and magnetic order. The moduli are Hill's means for a dense polycrystal at 0 K. They say how a perfect crystal gives at first, and nothing of when it yields or breaks. Our DFT code, VASP or ABINIT gives the forces and stresses, and our own scripts fit the constants to them. Outside our DFT code they also relax the atoms, and they correct VASP's stress for its cutoff.", "caveats": ["The ground state's runs didn't search the filling of the open d or f shell, so a state of lower energy, perhaps with a gap, may have been missed."]}, "notes": ["Our DFT code strained the relaxed crystal, in LDA."], "values": {"bulk_modulus_in_GPa": 128, "shear_modulus_in_GPa": 57, "Young's_modulus_in_GPa": 148}, "structure": {"cell": {"a": 6.367, "b": 6.916, "c": 8.1, "beta": 126.61}, "sites": [["Ce", "4e", 0.1754, 0.1588, 0.2802], ["P", "4e", 0.3115, 0.6645, 0.196], ["O", "4e", 0.1164, 0.6651, 0.6187], ["O", "4e", 0.1958, 0.5044, 0.2509], ["O", "4e", 0.3325, 0.6091, 0.0225], ["O", "4e", 0.408, 0.2153, 0.1244]], "relaxed_in": "LDA", "starting_structure": "a measured one from the Crystallography Open Database"}, "notes_on_the_results": {"notes": ["Elastic constants in GPa (atoms relaxed under strains of about 2%, x along a and y in the plane of a and b): C₁₁ = 277, C₁₂ = 77.8, C₁₃ = 74.1, C₂₂ = 237, C₂₃ = 75.3, C₃₃ = 213, C₄₄ = 50.5, C₅₅ = 46.8, C₆₆ = 43.8, C₁₅ = −1.4, C₂₅ = −20.7, C₃₅ = −17.5, C₄₆ = −17.3.", "A polycrystal, by Hill's mean: bulk modulus 128 GPa, shear modulus 56.6 GPa, Young's modulus 148 GPa, Poisson's ratio 0.31."]}, "run_times": {"this_calculation": ["Our DFT code, LDA relaxation in a fixed cell for the elastic constants, 9 runs (24 atoms, 576 k-points, spin-polarised): from 7.8 min (6 steps) to 66 min (7 steps) on 16 vCPUs, summing to 4.5 h."]}}